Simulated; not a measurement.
{"formula": "Ti3Cu2", "space_group": "I4/mmm", "property": "orbital make-up of the electronic states", "method": {"name": "r²SCAN, with Löwdin's projections of the states", "program": "our DFT code", "known_error": "In our tests on 61 crystals, our DFT code and VASP agreed within 0.05 eV on a centre and 1 point on a share nine times in ten, but another choice of orbitals often changes a share by 10 to 60% of itself, and typically moves a centre by 0.1 eV, or by 0.3 for an early metal's d and 0.7 for a metal's p."}, "notes": ["Our DFT code projects the states on free atoms' orbitals, made orthogonal by Löwdin's method, and our own script averages over energy, so counts and shares are approximate.", "A shell's centre is the mean energy of the middle 80% of its filled states, over all its element's atoms, and its marks are the means around their 10% and 90% points. Its count includes its share of the bonds, so a formally empty shell has one too.", "Energies are from the Fermi level, and states are counted down to −12 eV, or −17 for Ti 3d. A shell may have gaps between its marks, so its centre is a mean and needn't be a level. Weight in a distant band can pull a mark far out, and the centre too.", "Densities of states are of both spins, and are converged to about 5%, except beside narrow peaks and in dips. Those at the Fermi level are averaged over about 0.1 eV, so beside a steep edge they take in its tail.", "The rest of the states lies in shells that aren't named, such as most elements' outer s, or in no orbital, as between the atoms. Most metals' empty p shells aren't projected on, so their neighbours' counts and shares take in part of that weight."], "structure": {"cell": {"a": 3.081, "c": 15.528}, "sites": [["Ti", "2a", 0, 0, 0], ["Ti", "4e", 0, 0, 0.3847], ["Cu", "4e", 0, 0, 0.2086]], "relaxed_in": "r²SCAN", "starting_structure": "a calculated one from the Alexandria database"}, "values": {"filled_shells": {"Ti 3d": {"electrons_per_atom": 3.0, "centre_eV": -1.29, "lower_mark_eV": -3.5, "upper_mark_eV": -0.2}, "Cu 3d": {"electrons_per_atom": 9.7, "centre_eV": -3.52, "lower_mark_eV": -4.5, "upper_mark_eV": -2.5}}, "states_at_the_fermi_level_per_eV_per_atom": 1.11, "mean_states_per_eV_per_atom_in_ranges_from_the_fermi_level": {"−1.5 to 0 eV": 1.01, "−0.3 to 0 eV": 1.06, "0 to 0.3 eV": 0.97, "0 to 1.5 eV": 0.92}, "shares_at_the_fermi_level_percent": {"Ti 3d": 75, "Cu 3d": 3, "the rest": 22}, "states_at_the_fermi_level_per_eV_per_atom_of_its_element": {"Ti 3d": 1.4, "Cu 3d": 0.084}}, "ground_state": {"method": "r²SCAN", "program": "our DFT code", "energy_above_hull_meV_per_atom": 56, "magnetic_order": "none"}, "notes_on_the_results": {"notes": ["Within 1.5 eV of the Fermi level the density of states, per eV and atom and averaged over about 0.1 eV, is highest (1.52) at the upper end of that range. Within 1.5 eV of the Fermi level it is lowest (0.61) at +0.50 eV."]}, "run_times": {"this_property": ["Our DFT code, r²SCAN single point with density of states (5 atoms, 12×12×12 k-mesh, 22×22×22 k-mesh for the density of states): 16 s on 16 vCPUs (AMD EPYC)."]}}